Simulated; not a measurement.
{"formula": "Ag3RhF6", "space_group": "C2/m", "property": "surface energy and band edges", "of": {"face": "(1 1 0)", "termination": "half a plane of Ag, with F at 0.81 Å beneath it as cut"}, "method": {"name": "r²SCAN on a slab", "program": "dft"}, "notes": ["The cut leaves half of one plane on each side, and a face that ends in a whole plane can have very different values.", "The cut breaks 16.4 Ag–F (2.41 to 2.49 Å) bonds per nm², for the two new faces together.", "The slab is bare and stoichiometric. A learned potential (PET-OMat) chose its cut and starting positions, from which r²SCAN relaxed it.", "The remaining notes are on the crystal's structure and ground state.", "r²SCAN puts Cu's and Ag's filled d levels too high, so such a compound's gap is typically 1 to 2 eV too narrow, and can close."], "caution": "Some of these results are doubtful; see the notes after them.", "structure": {"cell": {"a": 9.746, "b": 5.559, "c": 6.318, "beta": 126.3}, "sites": [["Ag", "2a", 0, 0, 0], ["Ag", "4i", 0.3005, 0, 0.8139], ["Rh", "2d", 0, 0.5, 0.5], ["F", "4i", 0.2717, 0, 0.4261], ["F", "8j", 0.0796, 0.2585, 0.7804]], "relaxed_in": "r²SCAN", "starting_structure": "a calculated one from the Alexandria database", "slab": {"atoms": 60, "thickness_A": 13.6, "surface_cell": {"a": 6.32, "b": 9.64, "gamma": 86.7}}}, "values": {"surface_energy_J_per_m2": null, "ionisation_energy_eV": null, "electron_affinity_eV": null}, "ground_state": {"method": "r²SCAN", "program": "dft", "energy_above_hull_meV_per_atom": 0, "magnetic_order": "none"}, "notes_on_the_results": {"notes": ["More than 3.5 Å below the face, neighbouring atoms move 0.6 Å against each other as the slab relaxes, so it may no longer be a piece of this crystal. So its figures are unreliable, and none is given as a value."], "on_the_method": {"known_error": "None applies, since it gives no value."}}, "run_times": {"this_property": ["The learned potential PET-OMat, first guess at the structure, which DFT may not use (10 atoms): 9 s on 4 vCPUs (AMD EPYC).", "The learned potential PET-OMat, screening and relaxations of candidate slabs, 3 runs (at most 128 atoms): from 83 s (1 face) to 7.2 min (14 faces) on 16 vCPUs, summing to 11 min.", "r²SCAN relaxation in a fixed cell, 6 runs (cell with vacuum): from 15 s (30 atoms, 9 k-points, 5 steps) to 49 s (50 atoms, 9 k-points, 10 steps) on 16 vCPUs (AMD EPYC), summing to 3.1 min.", "r²SCAN single point, 5 runs (cell with vacuum): from 13 s (30 atoms, 16 k-points) to 36 s (60 atoms, 12 k-points) on 16 vCPUs (AMD EPYC), summing to 2.0 min.", "r²SCAN single point, 5 runs: from 9 s (10 atoms, 112 k-points) to 33 s (30 atoms, 16 k-points, cell with vacuum) on 4 vCPUs (AMD EPYC), summing to 83 s.", "r²SCAN single point with band energies, 2 runs (50 atoms, 16 k-points, cell with vacuum): 58 s (bands at 38 k-points) and 75 s (bands at 22 k-points) on 16 vCPUs (AMD EPYC).", "r²SCAN single point with band energies, 2 runs (10 atoms, bands at 1 k-point): 7 s (60 k-points) and 9 s (5×5×5 k-mesh) on 4 vCPUs (AMD EPYC).", "HSE06 single point with band energies (10 atoms, 5×5×5 k-mesh, bands at 1 k-point): 16 s on 16 vCPUs (AMD EPYC).", "HSE06 single point (30 atoms, 6 k-points, cell with vacuum): 33 s on 16 vCPUs (AMD EPYC).", "Together these used 5.1 vCPU-hours.", "These runs were for 4 cuts of its faces together."]}}